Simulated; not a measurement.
{"material": "amorphous Hf₉₂Al₈ oxide", "family": "amorphous high-κ oxides", "design": {"base": "Hf", "second": "Al", "second_percent": 8, "third": null, "third_percent": 0, "fourth": null, "fourth_percent": 0, "nitrogen": 0}, "nominal_atomic_percent": {"Al": 2.7, "Hf": 31.08, "O": 66.22}, "method": "One cell of this glass, which learned potentials quenched from the melt and DFT then relaxed. One cell's values scatter about the glass's. Springs kept the hot anions from pairing. So fast a quench leaves more disorder than a real glass has, and the composition may really crystallise or unmix. VASP then calculated the cells in r²SCAN+rVV10 at one k-point, without spin. A learned potential proposes how the ions follow a strain or a field, and directions in which it slides are pinned. That can leave one cell's modulus a fifth too high. The moduli are Voigt's averages, an upper bound. Neighbours are counted within 1.32 times the cation's usual distance to its three nearest anions, and their means are over the cations. The mean bond length averages each kind of bond's median. The formation energy is from the elements' crystals and molecules, with no correction. The electrons' responses are plain r²SCAN's. The spectrum is of independent electrons on a finer mesh, with the empty bands raised by HSE06's shift. Tauc's line is fitted where α is 30,000 to 200,000 per cm, and no gap is given where it ends well below the cells' lowest transitions. The index is at 633 nm, from ε∞ in a finite field, with that spectrum's dispersion.", "check_against_measurements": {"summary": "Against measurements on dense films and bulk glasses of oxides and oxynitrides, this method's mean error, and its root-mean-square error in a change, were: density 1% low and 5% (45 cases); Young's modulus 18% low and 21% (29 cases); index 1% high and 3% (34 cases); dielectric constant κ 3% low and 37% (76 cases); Tauc gap 13% low and 23% (31 cases, and 1 with no value). Over amorphous materials of all sorts, they were 1% high and 2% for 50 bond lengths, and 1% high and 13% for 53 coordination numbers. No formation energy or thermal conductivity was compared.", "properties": {"density": {"bar": "met", "least_change_taken_as_resolved": "12%"}, "Young's modulus": {"bar": "missed, with an error in a change of 21% (23% among films), against a bar of 11% and 64% for predicting no change", "least_change_taken_as_resolved": "26%"}, "refractive index": {"bar": "missed, with an error in a change of 4.1% among films, against a bar of 3.5% and 19% for predicting no change", "least_change_taken_as_resolved": "7%"}, "dielectric constant κ": {"bar": "missed, with an error in a change of 37% (45% among films), against a bar of 15% and 90% for predicting no change", "least_change_taken_as_resolved": "57%"}, "Tauc gap": {"bar": "missed, with an error in a change of 23%, against a bar of 9% and 39% for predicting no change", "least_change_taken_as_resolved": "26%"}, "mean bond length": {"bar": "missed, with an error in a change of 2.7% among films, against a bar of 2% and 22% for predicting no change", "least_change_taken_as_resolved": "4%"}, "mean coordination number": {"bar": "missed, with an error in a change of 13% (15% among films), against a bar of 10% and 69% for predicting no change", "least_change_taken_as_resolved": "17%"}}}, "atoms_in_the_cell": {"Al": 4, "Hf": 30, "O": 66}, "density_g_per_cm3": 8.918, "youngs_modulus_gpa": 133.247, "mean_coordination": 6.088, "mean_bond_length_angstrom": 2.075, "formation_energy_ev_per_atom": -3.646, "bulk_modulus_gpa": 132.242, "shear_modulus_gpa": 50.015, "failures": [], "structure_from_the_learned_potential": {"cubic_cell_side_angstrom": 10.694, "positions_angstrom": {"Al": [[4.129, 10.511, 2.964], [2.276, 8.112, 1.665], [3.9, 2.774, 10.217], [4.967, 3.861, 7.877]], "Hf": [[7.208, 7.476, 10.082], [0.416, 2.483, 6.604], [10.276, 6.054, 0.156], [4.625, 5.333, 2.411], [0.737, 5.639, 7.336], [8.0, 6.481, 2.692], [6.872, 4.152, 10.57], [0.005, 2.886, 9.956], [2.584, 8.311, 5.16], [6.588, 9.946, 7.226], [4.631, 7.074, 8.076], [10.12, 0.022, 1.869], [7.526, 4.416, 5.453], [7.207, 9.466, 1.965], [8.742, 7.761, 5.909], [7.94, 2.334, 7.841], [9.651, 3.381, 2.766], [4.474, 9.657, 10.211], [5.717, 7.826, 4.889], [6.175, 2.108, 3.201], [1.567, 8.19, 9.063], [2.016, 2.646, 3.205], [3.487, 1.057, 6.043], [2.119, 0.491, 0.47], [3.424, 4.68, 5.486], [0.548, 10.033, 6.63], [9.183, 10.466, 9.384], [8.492, 0.355, 4.986], [0.258, 6.485, 4.07], [2.909, 5.58, 10.338]], "O": [[3.63, 7.689, 9.799], [7.235, 6.356, 4.948], [3.515, 9.468, 1.409], [10.64, 6.794, 8.872], [5.832, 0.177, 2.355], [1.293, 7.346, 0.322], [0.118, 9.589, 8.612], [6.967, 9.526, 5.09], [5.622, 3.04, 9.401], [9.791, 3.774, 0.878], [8.172, 1.912, 3.538], [2.04, 8.657, 7.198], [1.085, 4.78, 10.5], [7.195, 1.153, 6.253], [4.134, 2.948, 6.54], [3.971, 4.13, 0.787], [4.666, 5.389, 6.916], [2.452, 6.32, 8.329], [3.419, 6.574, 1.498], [5.846, 5.993, 9.416], [1.995, 2.38, 10.466], [5.614, 8.811, 8.732], [0.587, 4.224, 3.578], [4.47, 6.2, 4.247], [0.187, 1.73, 2.591], [8.508, 10.46, 0.649], [0.243, 8.314, 5.489], [7.414, 0.492, 8.676], [6.75, 3.905, 7.266], [9.822, 6.0, 6.066], [9.19, 7.546, 3.972], [8.463, 4.672, 3.607], [8.328, 8.672, 9.071], [0.055, 3.92, 8.226], [10.358, 0.879, 5.456], [1.904, 6.244, 5.492], [9.873, 1.527, 8.236], [9.039, 3.165, 6.17], [0.999, 9.656, 1.555], [10.667, 0.87, 10.68], [1.925, 2.189, 5.0], [3.471, 3.985, 3.505], [2.888, 1.072, 2.292], [9.01, 9.705, 6.598], [8.34, 5.719, 10.273], [4.149, 0.979, 10.496], [8.348, 3.062, 9.7], [6.464, 5.574, 1.558], [1.697, 4.076, 6.461], [4.788, 0.027, 7.094], [8.352, 7.791, 1.118], [1.689, 7.658, 3.292], [4.527, 1.16, 4.237], [4.176, 9.026, 3.984], [8.826, 10.03, 3.214], [1.687, 1.076, 7.293], [6.537, 7.882, 2.994], [6.03, 3.717, 4.387], [2.186, 10.258, 5.226], [6.05, 8.798, 0.47], [6.839, 7.819, 6.849], [6.45, 2.977, 1.487], [10.108, 6.124, 2.166], [3.496, 4.085, 9.014], [4.256, 7.935, 6.294], [2.48, 9.913, 9.702]]}}, "structure_relaxed_by_dft": {"cubic_cell_side_angstrom": 10.667, "positions_angstrom": {"Al": [[4.116, 10.479, 2.952], [2.255, 8.101, 1.667], [3.891, 2.775, 10.194], [4.963, 3.859, 7.864]], "Hf": [[7.154, 7.467, 10.037], [0.427, 2.479, 6.591], [10.235, 6.071, 0.135], [4.611, 5.331, 2.396], [0.74, 5.631, 7.299], [7.99, 6.473, 2.67], [6.864, 4.154, 10.536], [10.652, 2.895, 9.932], [2.578, 8.267, 5.142], [6.598, 9.897, 7.234], [4.591, 7.039, 8.046], [10.101, 0.005, 1.866], [7.541, 4.439, 5.454], [7.185, 9.457, 1.959], [8.746, 7.728, 5.888], [7.92, 2.334, 7.811], [9.604, 3.343, 2.765], [4.463, 9.631, 10.171], [5.713, 7.812, 4.876], [6.127, 2.121, 3.211], [1.559, 8.179, 9.037], [2.006, 2.628, 3.195], [3.48, 1.028, 6.054], [2.112, 0.498, 0.456], [3.435, 4.623, 5.46], [0.539, 10.005, 6.616], [9.161, 10.462, 9.367], [8.462, 0.365, 4.977], [0.254, 6.425, 4.042], [2.887, 5.574, 10.317]], "O": [[3.614, 7.68, 9.781], [7.233, 6.364, 4.918], [3.505, 9.449, 1.395], [10.602, 6.791, 8.817], [5.816, 0.19, 2.353], [1.283, 7.328, 0.314], [0.111, 9.568, 8.599], [6.939, 9.514, 5.084], [5.618, 3.028, 9.377], [9.742, 3.768, 0.886], [8.13, 1.914, 3.532], [2.037, 8.618, 7.178], [1.055, 4.772, 10.461], [7.162, 1.152, 6.247], [4.15, 2.914, 6.539], [3.96, 4.128, 0.79], [4.657, 5.368, 6.882], [2.448, 6.305, 8.314], [3.395, 6.573, 1.496], [5.807, 5.953, 9.394], [1.993, 2.396, 10.452], [5.616, 8.741, 8.722], [0.58, 4.202, 3.569], [4.458, 6.181, 4.236], [0.191, 1.712, 2.593], [8.493, 10.433, 0.651], [0.234, 8.251, 5.515], [7.394, 0.503, 8.664], [6.752, 3.926, 7.264], [9.78, 5.93, 6.014], [9.189, 7.533, 3.945], [8.466, 4.679, 3.602], [8.28, 8.68, 9.032], [0.041, 3.916, 8.191], [10.338, 0.875, 5.441], [1.902, 6.199, 5.468], [9.853, 1.521, 8.21], [9.027, 3.141, 6.139], [1.005, 9.611, 1.543], [10.644, 0.881, 10.666], [1.945, 2.198, 5.003], [3.476, 3.96, 3.475], [2.883, 1.056, 2.293], [8.984, 9.684, 6.572], [8.307, 5.711, 10.221], [4.137, 0.985, 10.468], [8.345, 3.045, 9.673], [6.455, 5.579, 1.541], [1.727, 4.056, 6.485], [4.778, 0.001, 7.127], [8.337, 7.778, 1.091], [1.675, 7.631, 3.29], [4.505, 1.146, 4.245], [4.161, 8.997, 3.965], [8.8, 10.012, 3.212], [1.687, 1.059, 7.284], [6.527, 7.872, 2.98], [6.024, 3.737, 4.402], [2.17, 10.218, 5.216], [6.025, 8.78, 0.476], [6.841, 7.785, 6.828], [6.431, 2.996, 1.5], [10.088, 6.113, 2.142], [3.494, 4.09, 8.995], [4.255, 7.92, 6.278], [2.471, 9.9, 9.662]]}}, "run_times": ["melt and quench on the learned potential PET-MAD-S 1.6, 6 runs (98 to 101 atoms): 3,828 to 4,053 s each on 4 vCPUs (Intel Xeon).", "r²SCAN+rVV10 relaxation in VASP, 6 runs (98 to 101 atoms): 263 to 586 s each on 16 vCPUs (AMD EPYC, Intel Xeon).", "r²SCAN response to a field in VASP, 4 runs (98 to 101 atoms): 822 to 1,062 s each on 16 vCPUs (Intel Xeon).", "r²SCAN+rVV10 force constants in VASP, 4 runs (98 to 101 atoms): 561 to 976 s each on 16 vCPUs (AMD EPYC, Intel Xeon).", "r²SCAN+rVV10 elastic constants in VASP, 6 runs (98 to 101 atoms): 730 to 1,190 s each on 16 vCPUs (Intel Xeon).", "HSE06 levels in VASP, 4 runs (98 to 101 atoms): 156 to 300 s each on 16 vCPUs (AMD EPYC, Intel Xeon).", "r²SCAN optical spectrum in VASP, 4 runs (98 to 101 atoms): 431 to 806 s each on 16 vCPUs (AMD EPYC, Intel Xeon)."]}